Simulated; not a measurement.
{"subject": "A step of wet etching: the Nb–N bond of NbO(OH)₂–NHNbO(OH)₂, attacked in water by OH⁻, with 3 further water molecules", "context": "The cluster is a free molecule that stands for one site of the oxidised surface of a nitride of Nb, with no lattice to hold it. A metal starts with at most four neighbours here, fewer than it has in many solids, and so may react far more easily than its film. Its levels include its uptake of water, which is taken to be fast, so they aren't like for like with a nonmetal's. It can take up only the case's own few waters, which it shares with any second metal, so it may still have too few. The etchant is met in TMAH, KOH and ammonia baths. Clusters and etchants are crossed systematically, so this needn't be a workable etch, and one step's rate isn't a film's etch rate.", "cluster_smiles": "[O]=[Nb]([OH])([OH])[NH:2][Nb:1](=[O])([OH])[OH]", "etchant_smiles": "[OH-:3]", "numbered_atoms": "1 is the centre, 2 leaves it, and 3 or an atom like it attacks. Protons on N, O, S and halogens are free to move, so the names are of the starting forms.", "total_charge": -1, "method": {"search": "A learned potential (OrbMol-v2), with a correction for the solvent that we fitted to DFT, searched at random for the complexes, intermediates and saddles, with protons passing directly or by way of the other molecules. It kept only paths on which the named etchant breaks the named bond, though a water may bind the centre too, and which leave the cluster's other bonds whole. So an attack by another of the molecules, on another bond or on a capping group may be faster. It also left out structures with a further bridge to a metal, which can be much lower. Most of that search ran on a quicker network that we taught to copy the potential, which then refined the lowest. A second search tried more of the waters on each metal, and other ways of sharing them and their protons, at the minima and saddles of the likelier paths, and a third did so again at those that then seemed to decide the barrier. DFT converged those that seemed clearly lower, and ωB97M-V chose among them. B3LYP-D4 binds each of a metal's ligands about 10 kJ/mol more weakly than ωB97M-V. That, and its liking for H₃O⁺, were then allowed for in choosing those forms, the paths and the side wells. All structures are closed shells, so no path by way of radicals, or of the solid's own electrons and holes, was searched.", "structures_and_vibrations": "B3LYP-D4 in PySCF, in a C-PCM continuum of water with SMD's radii (but at least 2 Å for metals), then converged the lowest candidates, followed each saddle downhill to both its ends by relaxations in short steps, and gave the vibrations, by differences of its forces. Its basis is def2-SVP on H to F, and def2-TZVP on heavier atoms without the main groups' f functions, with diffuse functions on N, chalcogens and halogens. Every structure, vibration and energy here is from DFT or beyond. ", "energies": "Final energies are single points by PySCF, in the def2-TZVPD basis with density fitting, in SMD's continuum of water at 25 °C, with SMD18's radii for Br and I and at least 2 Å for each metal. Elements past Kr have def2's scalar-relativistic core potentials, and there is no other relativity, no spin–orbit coupling and no counterpoise correction. The second continuum is C-PCM, with 1.2 times the van der Waals radii (1.32 Å for H, and at least 2.4 Å for metals) and no surface tensions. The values in a vacuum are on the same structures. There most ions with two or more negative charges don't bind their last electrons, which only the basis holds in. CCSD(T) is a composite estimate of its basis limit in a vacuum, with ωB97M-V's solvation energy added: Hartree–Fock in quadruple zeta, MP2's correlation extrapolated from triple and quadruple zeta (both by PySCF), and Psi4's DLPNO-CCSD(T) less its local MP2 in triple zeta, with its normal cut-offs, but for a tight one on pairs and looser ones on triples. The bases are jun-cc-pV(n+d)Z for H, B to F and Al to Cl, cc-pwCVnZ for the d block, and aug-cc-pwCVnZ less its highest diffuse shell for the heavier p block, with core potentials from Cu on. The d block's outer cores and the heavier p block's d shells are correlated, and other cores are frozen. On 14 small reactions of ours, the local approximation was 0.014 eV (0.6% of their mean size) from canonical CCSD(T) on average, and at most 0.04 eV (3%), and bound every complex a little too weakly.", "charges_and_bond_orders": "Charges, Wiberg's bond orders (both in intrinsic atomic orbitals) and frontier levels are ωB97M-V's in SMD. Atoms are numbered by their lines in that point's own structure, and angles are in degrees.", "free_energies": "A free energy adds to each method's energy the zero-point and thermal terms of a rigid rotor and harmonic oscillator, with Grimme's free-rotor entropy for soft modes, at 1 mol/L. Each state is the lowest arrangement that was found for it, with no symmetry number or entropy of conformers, so values are for one bond. Changes of conformer and of hydrogen bonds, the moves of protons away from an intermediate's centre or within the reactants' and products' complexes, and a metal's uptake of water are all taken to be fast.", "barriers_and_rates": "The barrier is the largest rise in free energy along the path, from the separate reactants, their complex, or any intermediate that is reached before that rise's top. B3LYP-D4, with estimated thermal terms, judges which minima off the path are so reached. But where such a minimum seemed deep enough to raise the barrier, and its way in lay within about 30 kJ/mol of that top, ωB97M-V at 25 °C settles it for all methods. Every method's barrier is along the path that is lowest by ωB97M-V, which needn't be its own lowest. Rates are Eyring's, with no tunnelling or recrossing. The continuum is that of pure water at 25 °C at every temperature, which is a rough stand-in for a hot or concentrated bath, and its own entropy is counted in the energy. Bringing molecules together costs a gas's entropy here, so a barrier from the separate reactants probably grows too fast with temperature, by roughly 15 kJ/mol in 100 K, and these rates give no reliable activation energy."}, "known_errors": "These calculations missed their check against measurements, in every method. On 31 measured rates of molecules in water, ωB97M-V's barriers are 13 kJ/mol (17%) off on average, which is over a hundredfold in rate. It orders 49 of 53 clearly different pairs of molecules' rates rightly, but its differences are about as far off as the measured ones are large. Against 19 etch rates of Si, Ge and their compounds, each taken as one site's barrier, it's 27 kJ/mol (30%) off, and orders only 16 of 21 clear pairs rightly, so it doesn't predict selectivities. Its 22 activation energies are 30 kJ/mol (51%) too low on average. No molecule tested an oxidation, fluoride's attack on Si, or any bond of Si or Ge but Si–O, and nothing tested HfO₂, ZrO₂, a low-k film or any III–V compound but AlN. For metals, ωB97M-V's barriers are 15 kJ/mol (29%) too low on average for eight exchanges on dissolved Al and Ga. Against nine etch rates of metals' oxides they are 44 (54%) too low, and order only 8 of 14 clear pairs rightly. Water's own path also runs in such a bath, so a barrier above water's doesn't mean that this etchant slows the step. In our own tests, three new searches in place of the one, with an earlier and less thorough way of following them up, moved 102 barriers by 4 kJ/mol (6%) on average, 13 of them by over 10, and by at most 26. Converging and vibrating the structures again in a triple-zeta basis on every atom moved 21 smaller cases' barriers by 1.2 kJ/mol (1.4%) on average, and by at most 4. The forces leave out the grid's response. Adding it, on a finer grid, moved 34 structures' free energies by 0.3 kJ/mol on average (0.4% of a typical barrier), and by at most 3.", "separate_reactants": {"about": "The zero of every level is the cluster alone at 1 mol/L, and the etchant together with its waters at 1 mol/L, each in the continuum. Its metal has taken up no more water there, so the other levels include any that it then binds.", "cluster": {"centre": "Nb6", "centre's_charge": 1.85, "centre's_neighbours": [{"atoms": "Nb6–N5", "group": "NH(Nb), which leaves", "length_ang": 2.009, "bond_order": 0.88, "charge": -1.02, "hydrogen_bonds_accepted": 0}, {"atoms": "Nb6–O7", "group": "OH", "length_ang": 1.924, "bond_order": 0.88, "charge": -0.82, "hydrogen_bonds_accepted": 0, "angle_from_the_leaving_atom": 110}, {"atoms": "Nb6–O8", "group": "O", "length_ang": 1.729, "bond_order": 1.83, "charge": -0.71, "hydrogen_bonds_accepted": 0, "angle_from_the_leaving_atom": 107}, {"atoms": "Nb6–O9", "group": "OH", "length_ang": 1.924, "bond_order": 0.88, "charge": -0.82, "hydrogen_bonds_accepted": 0, "angle_from_the_leaving_atom": 109}], "highest_filled_eV": -10.074, "lowest_empty_eV": 0.548}, "etchant_with_its_waters": {"molecules": "OH⁻ + 3 H₂O", "highest_filled_eV": -9.85}}, "mechanism": "hydrolysis, in which the metal's uptake of water isn't counted as a step of its own", "lowest_path_found": [{"point": "the reactants' complex", "molecules": "Nb₂H₁₀NO₉⁻ + H₂O", "free_energy_at_25_C_kJ_per_mol": {"ωB97M-V": -122.8, "PBE0-D3(BJ)": -100.3, "r²SCAN-D4": -119.6, "LC-ωPBE-D3(BJ)": -120.2, "ωB97M-V in C-PCM": -152.5}, "energy_without_thermal_terms_by_ωB97M-V_kJ_per_mol": -223.2, "centre": "Nb6", "centre's_charge": 1.78, "centre's_neighbours": [{"atoms": "Nb6–N5", "group": "NH₂(Nb), which leaves", "length_ang": 2.292, "bond_order": 0.39, "charge": -0.97, "hydrogen_bonds_accepted": 0}, {"atoms": "Nb6–O7", "group": "OH", "length_ang": 1.984, "bond_order": 0.76, "charge": -0.87, "hydrogen_bonds_accepted": 0, "angle_from_the_leaving_atom": 163}, {"atoms": "Nb6–O8", "group": "OH", "length_ang": 1.989, "bond_order": 0.75, "charge": -0.88, "hydrogen_bonds_accepted": 0, "angle_from_the_leaving_atom": 83}, {"atoms": "Nb6–O9", "group": "OH", "length_ang": 2.004, "bond_order": 0.7, "charge": -0.86, "hydrogen_bonds_accepted": 1, "angle_from_the_leaving_atom": 84}, {"atoms": "Nb6–O10", "group": "OH₂", "length_ang": 2.444, "bond_order": 0.18, "charge": -0.79, "hydrogen_bonds_accepted": 0, "angle_from_the_leaving_atom": 82}, {"atoms": "Nb6–O13", "group": "O", "length_ang": 1.747, "bond_order": 1.78, "charge": -0.73, "hydrogen_bonds_accepted": 0, "angle_from_the_leaving_atom": 96}]}, {"point": "saddle 1", "what": "Between the two ends of its descents, Nb6–N5 breaks.", "unstable_mode_per_cm": "112i", "that_mode_mostly_changes": ["N5–Nb6"], "free_energy_at_25_C_kJ_per_mol": {"ωB97M-V": -97.2, "PBE0-D3(BJ)": -69.7, "r²SCAN-D4": -94.2, "LC-ωPBE-D3(BJ)": -93.3, "ωB97M-V in C-PCM": -131.9}, "energy_without_thermal_terms_by_ωB97M-V_kJ_per_mol": -184.3, "centre": "Nb6", "centre's_charge": 1.82, "centre's_neighbours": [{"atoms": "Nb6–N5", "group": "NH₂(Nb), which leaves", "length_ang": 3.165, "bond_order": 0.07, "charge": -0.97, "hydrogen_bonds_accepted": 0}, {"atoms": "Nb6–O7", "group": "OH", "length_ang": 2.048, "bond_order": 0.59, "charge": -0.87, "hydrogen_bonds_accepted": 1, "angle_from_the_leaving_atom": 80}, {"atoms": "Nb6–O8", "group": "OH", "length_ang": 1.968, "bond_order": 0.79, "charge": -0.85, "hydrogen_bonds_accepted": 0, "angle_from_the_leaving_atom": 78}, {"atoms": "Nb6–O9", "group": "OH", "length_ang": 1.971, "bond_order": 0.79, "charge": -0.86, "hydrogen_bonds_accepted": 0, "angle_from_the_leaving_atom": 75}, {"atoms": "Nb6–O10", "group": "OH", "length_ang": 2.054, "bond_order": 0.56, "charge": -0.87, "hydrogen_bonds_accepted": 1, "angle_from_the_leaving_atom": 77}, {"atoms": "Nb6–O13", "group": "O", "length_ang": 1.745, "bond_order": 1.74, "charge": -0.75, "hydrogen_bonds_accepted": 0, "angle_from_the_leaving_atom": 175}]}, {"point": "the products' complex", "molecules": "NbH₈NO₅ + NbH₄O₅⁻", "free_energy_at_25_C_kJ_per_mol": {"ωB97M-V": -165.1, "PBE0-D3(BJ)": -140.5, "r²SCAN-D4": -166.6, "LC-ωPBE-D3(BJ)": -162.5, "ωB97M-V in C-PCM": -196.9}, "energy_without_thermal_terms_by_ωB97M-V_kJ_per_mol": -257.3, "centre": "Nb6", "centre's_charge": 1.88, "centre's_neighbours": [{"atoms": "Nb6–N5", "group": "NH₃(Nb), which leaves", "length_ang": 6.185, "bond_order": 0, "charge": -0.8, "hydrogen_bonds_accepted": 0}, {"atoms": "Nb6–O7", "group": "OH", "length_ang": 1.996, "bond_order": 0.71, "charge": -0.9, "hydrogen_bonds_accepted": 0}, {"atoms": "Nb6–O8", "group": "OH", "length_ang": 2.036, "bond_order": 0.6, "charge": -0.87, "hydrogen_bonds_accepted": 1}, {"atoms": "Nb6–O9", "group": "OH", "length_ang": 1.966, "bond_order": 0.81, "charge": -0.85, "hydrogen_bonds_accepted": 0}, {"atoms": "Nb6–O10", "group": "O", "length_ang": 1.756, "bond_order": 1.64, "charge": -0.77, "hydrogen_bonds_accepted": 1}, {"atoms": "Nb6–O13", "group": "OH", "length_ang": 1.995, "bond_order": 0.71, "charge": -0.84, "hydrogen_bonds_accepted": 1}]}], "barrier": {"at_25_C_kJ_per_mol": {"ωB97M-V": 25.6, "PBE0-D3(BJ)": 30.6, "r²SCAN-D4": 25.4, "LC-ωPBE-D3(BJ)": 26.8, "ωB97M-V in C-PCM": 20.7}, "range_over_the_methods_kJ_per_mol": 9.9, "that_range_as_percent_of_ωB97M-V's_barrier": 39, "by_ωB97M-V_it_runs": "from the reactants' complex to saddle 1", "its_parts_by_ωB97M-V_kJ_per_mol": {"energy_in_a_vacuum": 41.7, "the_continuum": -2.7, "zero_point_energy": -11.7, "thermal_enthalpy": 1.9, "minus_T_times_entropy": -3.6}, "the_same_rise_by_the_structures'_B3LYP-D4_kJ_per_mol": 32.8}, "rates": [{"celsius": 25, "barrier_by_ωB97M-V_kJ_per_mol": 25.6, "log10_of_the_rate_per_second_with_1_mol_per_L_of_etchant": {"ωB97M-V": 8.3, "PBE0-D3(BJ)": 7.4, "r²SCAN-D4": 8.3, "LC-ωPBE-D3(BJ)": 8.1, "ωB97M-V in C-PCM": 9.2}}, {"celsius": 80, "barrier_by_ωB97M-V_kJ_per_mol": 25.0, "log10_of_the_rate_per_second_with_1_mol_per_L_of_etchant": {"ωB97M-V": 9.2, "PBE0-D3(BJ)": 8.4, "r²SCAN-D4": 9.2, "LC-ωPBE-D3(BJ)": 9.0, "ωB97M-V in C-PCM": 9.9}}], "net_reaction": {"about": "That bond's reaction with the neutral reagent, between separate molecules in the continuum with no explicit water, each at 1 mol/L but for water, which is pure. The form of [NH2][Nb](=[O])([OH])[OH] that is used has NH₃(Nb) and O(Nb) in place of the named form's NH₂(Nb) and OH(Nb), since none was found that is clearly lower by ωB97M-V. Against eight measured equilibria, ωB97M-V's net reactions are 28 kJ/mol (109%) too favourable for the four in which HF replaces a borate's OH, and 6 (47%) off on average for the rest.", "smiles": "O + [O]=[Nb]([OH])([OH])[NH][Nb](=[O])([OH])[OH] >> [NH2][Nb](=[O])([OH])[OH] + [O]=[Nb]([OH])([OH])[OH]", "free_energy_at_25_C_kJ_per_mol": {"ωB97M-V": -62.0, "PBE0-D3(BJ)": -59.4, "r²SCAN-D4": -65.4, "LC-ωPBE-D3(BJ)": -65.9, "CCSD(T)": -69.5, "ωB97M-V in C-PCM": -52.6}, "energy_without_thermal_terms_by_ωB97M-V_kJ_per_mol": -50.3}, "starts_in_the_search": 12143, "series": ["MO(OH)₂–NHMO(OH)₂, in which what changes is the element M", "NbO(OH)₂–NHNbO(OH)₂ with each etchant"], "structures_ang": {"the separate cluster": ["O 1.255 1.457 -1.244", "Nb 1.661 0.657 0.233", "O 3.178 -0.503 0.009", "O 2.022 1.914 1.643", "N 0.037 -0.434 0.694", "Nb -1.752 -0.740 -0.168", "O -1.504 -1.482 -1.926", "O -2.615 -1.841 0.848", "O -2.686 0.937 -0.311", "H 3.634 -0.669 -0.832", "H 1.944 2.879 1.566", "H 0.176 -0.955 1.574", "H -1.819 -2.357 -2.205", "H -3.532 1.138 0.121"], "the reactants' complex": ["O 2.225 2.563 -1.738", "Nb 1.467 1.347 -0.744", "O 1.148 2.202 0.968", "O 2.855 0.141 0.045", "N -0.711 1.483 -0.857", "Nb -2.096 0.148 0.388", "O -2.880 -1.419 1.319", "O -2.813 -0.362 -1.396", "O -0.733 0.450 1.825", "O -0.502 -1.563 -0.323", "O 0.976 -0.150 -2.031", "O 1.377 -1.445 1.693", "O -3.239 1.400 0.811", "H 2.045 -0.936 1.165", "H 3.420 -0.373 -0.552", "H -1.017 1.386 -1.828", "H -2.331 -0.992 -1.952", "H -0.024 -0.213 1.949", "H 0.054 -1.185 -1.057", "H 1.734 -0.564 -2.472", "H 0.455 1.729 1.497", "H -2.456 -2.283 1.213", "H 1.870 -2.058 2.257", "H 0.145 -1.742 0.395", "H -0.970 2.434 -0.576"], "saddle 1": ["O -1.171 -0.622 3.115", "Nb 0.215 -0.398 2.081", "O 1.344 -2.012 2.422", "O 1.331 0.787 3.188", "N -0.555 1.015 0.815", "Nb -0.709 0.765 -2.336", "O 0.958 -0.362 -1.956", "O 0.502 2.297 -2.098", "O -2.369 1.686 -1.807", "O -1.550 -0.995 -1.690", "O 1.942 -0.003 0.443", "O -0.614 -1.843 0.544", "O -0.924 0.717 -4.068", "H -0.103 -2.647 0.370", "H 0.975 1.151 4.012", "H 0.051 1.727 0.411", "H 1.137 2.416 -1.377", "H -2.660 1.731 -0.885", "H -2.519 -0.999 -1.703", "H 2.752 -0.525 0.529", "H 2.004 -2.340 1.794", "H 0.802 -1.317 -1.990", "H -0.993 -1.517 -0.344", "H 1.614 -0.142 -0.502", "H -1.461 1.430 1.030"], "the products' complex": ["O 3.610 -1.342 -0.587", "Nb 1.882 -1.254 -0.290", "O 1.616 -3.128 0.323", "O 1.708 -0.491 1.510", "N 1.426 -2.152 -2.398", "Nb -1.161 2.162 1.201", "O -1.610 4.072 0.832", "O -2.007 0.324 0.981", "O -2.221 2.328 2.849", "O 0.469 2.006 1.835", "O 1.446 0.434 -1.166", "O -0.550 -1.395 -0.378", "O -0.798 1.931 -0.747", "H 1.829 -3.083 -2.530", "H 1.272 0.379 1.653", "H 1.789 -1.560 -3.150", "H -2.400 -0.046 1.786", "H -3.190 2.346 2.851", "H -1.519 1.868 -1.390", "H 0.586 0.913 -1.087", "H 0.753 -3.501 0.549", "H -1.280 4.437 -0.002", "H -1.104 -0.748 0.156", "H -0.963 -2.261 -0.250", "H 0.419 -2.239 -2.554"]}, "run_times": ["search by a learned potential (OrbMol-v2) plus a model of solvation (25 atoms): 528 s on 32 vCPUs (Intel Xeon).", "convergence of saddles, with the descents to their ends, by B3LYP-D4 in C-PCM water, in PySCF, 2 runs (25 atoms): 505 to 1,374 s each on 16 vCPUs (AMD EPYC, Intel Xeon).", "relaxation of the lowest candidates by B3LYP-D4 in C-PCM water, in PySCF, 3 runs (25 atoms): 463 to 690 s each on 16 vCPUs (AMD EPYC, Intel Xeon).", "search by a learned potential (OrbMol-v2) plus a model of solvation, 7 runs (9 to 25 atoms): 18 to 843 s each on 16 vCPUs (AMD EPYC).", "vibrations by B3LYP-D4 in C-PCM water, in PySCF, 3 runs (25 atoms): 553 to 854 s each on 32 vCPUs (AMD EPYC, Intel Xeon).", "def2-TZVPD single points in PySCF, in four functionals in SMD water, and in ωB97M-V also in C-PCM and a vacuum, 5 runs (25 atoms): 788 to 976 s each on 8 vCPUs (AMD EPYC, Intel Xeon).", "relaxation of the lowest candidates by B3LYP-D4 in C-PCM water, in PySCF (14 atoms): 375 s on 8 vCPUs (Intel Xeon).", "vibrations by B3LYP-D4 in C-PCM water, in PySCF (14 atoms): 229 s on 16 vCPUs (AMD EPYC).", "relaxation of the lowest candidates by B3LYP-D4 in C-PCM water, in PySCF, 5 runs (3 to 11 atoms): 17 to 108 s each on 4 vCPUs (AMD EPYC).", "vibrations by B3LYP-D4 in C-PCM water, in PySCF, 5 runs (3 to 11 atoms): 7 to 146 s each on 4 vCPUs (AMD EPYC).", "search by a learned potential (OrbMol-v2) plus a model of solvation, 3 runs (3 to 9 atoms): 10 to 244 s each on 4 vCPUs (AMD EPYC, Intel Xeon).", "def2-TZVPD single points in PySCF, in four functionals in SMD water, and in ωB97M-V also in C-PCM and a vacuum, 6 runs (3 to 14 atoms): 18 to 562 s each on 4 vCPUs (AMD EPYC, Intel Xeon)."]}